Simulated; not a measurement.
{"formula": "Ca3CdSe4", "space_group": "P4/mmm", "property": "refractive index and optical absorption", "method": {"name": "r²SCAN+rVV10 by independent particles, moved to HSE06's gap, without excitons, local fields, phonons or spin–orbit coupling", "program": "dft", "known_error": "In our tests on 54 crystals with direct gaps over 1.2 eV, it missed the refractive index measured below the gap by 3% on average, while Abbe numbers were about a quarter too high, and absorption near the edge was often only half the measured."}, "notes": ["The onsets share the error of HSE06's gap. In our tests on 150 semiconductors to which it gave 1 to 4 eV, HSE06 missed the measured gap by 0.3 eV on average, and was up to about 1 eV too narrow in ionic ones.", "The remaining notes are on the crystal's structure and ground state.", "The gap in r²SCAN+rVV10 is typically 20 to 30% too narrow, by our tests."], "caution": "Some of these results are doubtful; see the notes after them.", "values": {"refractive_index_at_long_wavelengths": 2.47, "electronic_permittivity": 6.09, "refractive_index_at_589_nm": 2.74, "refractive_index_at_589_nm_by_polarisation": {"across c": 2.75, "along c": 2.73}, "birefringence_at_long_wavelengths": 0.028, "birefringence_at_589_nm": 0.018, "abbe_number": null, "onset_of_direct_absorption_at_1_per_μm_eV": 2.15, "onset_above_band_gap_eV": 0.29, "onset_of_direct_absorption_at_10_per_μm_eV": 3.39, "direct_absorption_at_589_nm_per_μm": 0.34, "efficiency_of_an_ideal_solar_cell_0.5_μm_thick_by_direct_absorption_percent": 16.0}, "structure": {"cell": {"a": 4.138, "c": 11.686}, "sites": [["Ca", "1a", 0, 0, 0], ["Ca", "2h", 0.5, 0.5, 0.2538], ["Cd", "1b", 0, 0, 0.5], ["Se", "1c", 0.5, 0.5, 0], ["Se", "1d", 0.5, 0.5, 0.5], ["Se", "2g", 0, 0, 0.255]], "relaxed_in": "r²SCAN+rVV10", "starting_structure": "a calculated one from the Alexandria database"}, "ground_state": {"method": "r²SCAN+rVV10", "program": "dft", "energy_above_hull_meV_per_atom": 33, "magnetic_order": "none"}, "notes_on_the_results": {"notes": ["Every transition is moved up by 0.38 eV, which makes the least direct gap 2.09 eV, as in HSE06. The band gap in HSE06 is 1.86 eV, and without phonons nothing is absorbed between the two.", "The transition across r²SCAN+rVV10's least direct gap, at Γ, is allowed: its Kane energy 2|p|²/m is 2.33 eV, as a mean over polarisations (3.5 across c and 0.00 along c). That is summed over the 2 transitions within about 0.03 eV of the lowest. Another strong transition lies only 0.03 eV higher, and isn't counted.", "The polarisations' onsets lie close together: their spread, from where one reaches 1 per μm to where all do, is 0.02 eV.", "Up to 9 eV, the mean ε₂, smoothed by 0.1 eV, has a peak of 9.1 at 6.0 eV.", "Light of 589 nm lies above the direct gap, so the index there is the real part of a complex one, which we haven't tested and which can change fast with the wavelength. The mean index rises by 0.1581 from 656 to 486 nm, for an Abbe number of 11.1, which doesn't count, since the crystal absorbs at or near those wavelengths.", "Sunlight (AM1.5G) offers 18.0 mA/cm² above the band gap of 1.86 eV, of which a film 500 nm thick on a mirror, with no reflection at its front, absorbs 11.2 by direct transitions. With only the radiative loss of a perfect absorber with that gap, a film's efficiency would be 16.0%."]}, "run_times": {"this_property": ["HSE06 single point with band energies (8 atoms, 50 k-points, bands at 5 k-points): 15 s on 16 vCPUs (Intel Xeon).", "r²SCAN+rVV10 single point with independent-particle optics (8 atoms, 100 k-points, 50-point k-mesh for the optics, 109 bands, k·p interpolation between the k-points): 57 s on 4 vCPUs (Intel Xeon).", "r²SCAN+rVV10 single point with independent-particle optics (8 atoms, 100 k-points, 1 k-point for the optics, 30 empty bands): 18 s on 4 vCPUs (Intel Xeon).", "Together these used 9.0 vCPU-minutes."]}}